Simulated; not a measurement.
{"material": "amorphous In₈₈Sn₁₂ oxide", "family": "amorphous oxide semiconductors", "design": {"base": "In", "second": "Sn", "second_percent": 12, "third": null, "third_percent": 0, "fourth": null, "fourth_percent": 0}, "nominal_atomic_percent": {"In": 34.38, "O": 60.94, "Sn": 4.69}, "method": "One cell of this glass, which learned potentials quenched from the melt and DFT then relaxed. One cell's values scatter about the glass's. Springs kept the hot anions from pairing. So fast a quench leaves more disorder than a real glass has, and the composition may really crystallise or unmix. VASP then calculated the cells in r²SCAN+rVV10 at one k-point, without spin. A cell counts as relaxed if no force is over 0.15 eV/Å. A learned potential proposes how the ions follow a strain or a field, and directions in which it slides are pinned. That can leave one cell's modulus a fifth too high. The moduli are Voigt's averages, an upper bound. Neighbours are counted within 1.32 times the cation's usual distance to its three nearest anions, and their means are over the cations. The mean bond length averages each kind of bond's median. The formation energy is from the elements' crystals and molecules, whose runs had their own cutoff and k-meshes, with no correction. The electrons' responses are plain r²SCAN's. The spectrum is of independent electrons on a finer mesh, with the empty bands raised by HSE06's shift. Tauc's line is fitted where α is 30,000 to 200,000 per cm, and no gap is given where it ends well below the cells' lowest transitions. The index is at 633 nm, from ε∞ in a finite field, with that spectrum's dispersion.", "check_against_measurements": {"summary": "Against measurements on dense films and bulk glasses of oxides and oxynitrides, this method's mean error, and its root-mean-square error in a change, were: density 1% low and 5% (45 cases); Young's modulus 18% low and 21% (29 cases); index 1% high and 3% (34 cases); dielectric constant κ 3% low and 37% (76 cases); Tauc gap 13% low and 23% (31 cases, and 1 with no value). Over amorphous materials of all sorts, they were 1% high and 2% for 50 bond lengths, and 1% high and 13% for 53 coordination numbers. No formation energy or thermal conductivity was compared.", "properties": {"density": {"bar": "met", "least_change_taken_as_resolved": "12%"}, "Young's modulus": {"bar": "missed, with an error in a change of 21% (23% among films), against a bar of 11% and 64% for predicting no change", "least_change_taken_as_resolved": "26%"}, "refractive index": {"bar": "missed, with an error in a change of 4.1% among films, against a bar of 3.5% and 19% for predicting no change", "least_change_taken_as_resolved": "7%"}, "dielectric constant κ": {"bar": "missed, with an error in a change of 37% (45% among films), against a bar of 15% and 90% for predicting no change", "least_change_taken_as_resolved": "57%"}, "mean bond length": {"bar": "missed, with an error in a change of 2.7% among films, against a bar of 2% and 22% for predicting no change", "least_change_taken_as_resolved": "4%"}, "mean coordination number": {"bar": "missed, with an error in a change of 13% (15% among films), against a bar of 10% and 69% for predicting no change", "least_change_taken_as_resolved": "17%"}}}, "atoms_in_the_cell": {"In": 34, "O": 59, "Sn": 4}, "density_g_per_cm3": 6.717, "youngs_modulus_gpa": 103.221, "mean_coordination": 5.579, "mean_bond_length_angstrom": 2.142, "formation_energy_ev_per_atom": -1.783, "bulk_modulus_gpa": 101.867, "shear_modulus_gpa": 38.772, "failures": [], "structure_from_the_learned_potential": {"cubic_cell_side_angstrom": 10.975, "positions_angstrom": {"In": [[4.216, 10.663, 1.62], [4.652, 2.654, 1.941], [2.134, 8.24, 2.589], [10.179, 7.543, 5.558], [4.3, 7.656, 10.898], [4.992, 1.698, 9.683], [2.715, 1.635, 7.23], [10.357, 10.268, 8.182], [2.122, 10.873, 10.26], [10.311, 1.231, 5.611], [6.814, 4.675, 3.686], [7.621, 9.909, 5.381], [5.225, 3.783, 7.073], [10.327, 10.259, 3.041], [9.693, 1.063, 0.079], [6.231, 6.845, 6.479], [1.704, 1.705, 3.386], [10.674, 3.253, 8.711], [7.742, 1.218, 7.799], [1.386, 7.69, 8.635], [7.728, 6.65, 1.22], [1.801, 9.789, 5.901], [3.118, 5.275, 2.803], [2.757, 4.918, 8.759], [8.762, 4.499, 6.26], [1.331, 2.789, 0.541], [8.875, 6.586, 8.882], [10.206, 8.711, 0.234], [4.726, 9.82, 7.685], [7.427, 0.408, 2.371], [3.118, 6.893, 5.95], [4.995, 1.052, 4.832], [9.602, 2.929, 2.812], [0.177, 5.749, 0.589]], "O": [[3.139, 9.378, 0.386], [6.612, 0.691, 6.043], [0.424, 2.887, 4.578], [10.643, 3.916, 1.321], [0.591, 1.451, 10.009], [6.204, 0.052, 8.9], [6.678, 4.82, 5.907], [2.941, 8.549, 7.347], [0.882, 0.423, 7.097], [0.824, 0.051, 4.423], [3.88, 9.285, 3.138], [3.489, 0.335, 8.745], [7.631, 5.565, 10.261], [8.839, 0.074, 9.4], [10.406, 5.539, 5.21], [10.772, 6.975, 9.867], [3.624, 1.053, 3.148], [6.124, 1.803, 3.19], [6.477, 2.779, 8.411], [2.581, 5.17, 4.801], [2.788, 6.666, 9.894], [8.367, 6.895, 6.808], [1.638, 5.958, 7.244], [6.094, 10.944, 0.684], [9.039, 10.299, 1.224], [5.374, 8.549, 9.359], [9.706, 7.079, 1.412], [4.505, 5.767, 7.391], [4.149, 6.949, 1.939], [9.123, 0.879, 3.785], [6.276, 8.199, 0.929], [9.387, 2.504, 7.017], [8.43, 8.416, 9.935], [4.857, 7.153, 4.851], [7.054, 6.775, 3.272], [9.824, 4.984, 7.979], [0.629, 9.521, 9.716], [0.245, 1.382, 1.876], [2.566, 3.347, 2.113], [1.309, 3.266, 7.291], [6.529, 9.81, 3.551], [5.706, 3.048, 0.156], [1.595, 8.038, 4.716], [4.927, 4.357, 3.057], [4.009, 2.621, 5.853], [8.3, 2.052, 1.306], [1.148, 4.294, 10.05], [3.406, 1.335, 0.355], [9.068, 10.789, 6.651], [9.03, 2.791, 9.903], [7.766, 4.603, 1.768], [8.494, 3.68, 4.347], [0.648, 9.361, 1.726], [3.631, 10.886, 6.056], [1.54, 6.343, 2.009], [9.312, 8.975, 4.41], [0.112, 8.575, 7.128], [3.732, 3.115, 8.621], [6.281, 8.889, 6.632]], "Sn": [[6.855, 9.613, 10.267], [5.508, 8.04, 3.132], [7.616, 3.649, 0.024], [1.016, 4.517, 5.767]]}}, "structure_relaxed_by_dft": {"cubic_cell_side_angstrom": 10.958, "positions_angstrom": {"In": [[4.202, 10.636, 1.626], [4.639, 2.646, 1.947], [2.11, 8.229, 2.592], [10.18, 7.538, 5.524], [4.309, 7.639, 10.873], [4.981, 1.691, 9.678], [2.706, 1.622, 7.218], [10.32, 10.239, 8.176], [2.114, 10.848, 10.243], [10.292, 1.23, 5.606], [6.798, 4.654, 3.686], [7.608, 9.905, 5.374], [5.217, 3.766, 7.063], [10.311, 10.259, 3.023], [9.686, 1.069, 0.083], [6.222, 6.829, 6.465], [1.701, 1.711, 3.39], [10.666, 3.241, 8.697], [7.726, 1.231, 7.795], [1.385, 7.678, 8.624], [7.719, 6.638, 1.234], [1.791, 9.774, 5.894], [3.121, 5.278, 2.801], [2.767, 4.911, 8.745], [8.752, 4.499, 6.248], [1.359, 2.767, 0.53], [8.873, 6.578, 8.853], [10.185, 8.687, 0.23], [4.723, 9.802, 7.675], [7.408, 0.414, 2.364], [3.114, 6.88, 5.949], [4.982, 1.038, 4.822], [9.582, 2.942, 2.806], [0.182, 5.723, 0.583]], "O": [[3.14, 9.357, 0.377], [6.587, 0.697, 6.049], [0.415, 2.89, 4.567], [10.639, 3.885, 1.31], [0.589, 1.448, 9.972], [6.194, 0.058, 8.886], [6.664, 4.802, 5.902], [2.933, 8.539, 7.338], [0.871, 0.418, 7.093], [0.824, 0.05, 4.413], [3.854, 9.259, 3.148], [3.484, 0.326, 8.738], [7.625, 5.567, 10.244], [8.809, 0.08, 9.4], [10.389, 5.534, 5.179], [10.761, 6.954, 9.85], [3.611, 1.039, 3.147], [6.115, 1.811, 3.194], [6.476, 2.796, 8.424], [2.575, 5.165, 4.793], [2.793, 6.656, 9.877], [8.357, 6.875, 6.781], [1.63, 5.946, 7.235], [6.066, 10.954, 0.674], [9.007, 10.273, 1.217], [5.386, 8.534, 9.341], [9.699, 7.053, 1.412], [4.502, 5.757, 7.386], [4.179, 6.925, 1.919], [9.102, 0.887, 3.779], [6.293, 8.213, 0.937], [9.37, 2.505, 7.01], [8.437, 8.415, 9.887], [4.847, 7.134, 4.84], [7.047, 6.761, 3.283], [9.833, 4.978, 7.959], [0.624, 9.503, 9.701], [0.262, 1.348, 1.858], [2.556, 3.35, 2.123], [1.308, 3.249, 7.269], [6.493, 9.812, 3.553], [5.68, 3.06, 0.162], [1.559, 8.019, 4.713], [4.918, 4.351, 3.051], [3.993, 2.617, 5.834], [8.282, 2.049, 1.301], [1.166, 4.284, 10.034], [3.376, 1.345, 0.361], [9.044, 10.779, 6.648], [9.017, 2.799, 9.884], [7.759, 4.589, 1.77], [8.482, 3.67, 4.349], [0.644, 9.348, 1.708], [3.62, 10.862, 6.044], [1.547, 6.337, 1.991], [9.294, 8.977, 4.397], [0.09, 8.551, 7.126], [3.726, 3.096, 8.605], [6.268, 8.871, 6.611]], "Sn": [[6.862, 9.61, 10.257], [5.5, 8.029, 3.129], [7.594, 3.647, 0.015], [1.01, 4.515, 5.759]]}}, "run_times": ["melt and quench on the learned potential PET-MAD-S 1.6 (with VASP's single points, to correct its pressure), 6 runs (97 to 100 atoms): 2,501 to 8,519 s each on 16 vCPUs (AMD EPYC, Intel Xeon).", "r²SCAN+rVV10 relaxation in VASP, 6 runs (97 to 100 atoms): 576 to 4,510 s each on 16 vCPUs (AMD EPYC, Intel Xeon).", "r²SCAN response to a field in VASP, 4 runs (97 to 100 atoms): 1,912 to 3,758 s each on 16 vCPUs (AMD EPYC).", "r²SCAN+rVV10 force constants in VASP, 4 runs (97 to 100 atoms): 875 to 1,712 s each on 16 vCPUs (AMD EPYC, Intel Xeon).", "r²SCAN+rVV10 elastic constants in VASP, 6 runs (97 to 100 atoms): 1,276 to 2,163 s each on 16 vCPUs (AMD EPYC, Intel Xeon).", "HSE06 levels in VASP, 4 runs (97 to 100 atoms): 202 to 352 s each on 16 vCPUs (AMD EPYC, Intel Xeon).", "r²SCAN optical spectrum in VASP, 4 runs (97 to 100 atoms): 1,384 to 2,210 s each on 16 vCPUs (AMD EPYC)."]}